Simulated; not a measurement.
{"material": "Au(001) on In₂O₃(11−20) (corundum structure)", "family": "metal films on oxides and halides", "design": {"metal": "Au(001)", "substrate": "rh-In2O3(11-20)"}, "interface": "Au(001) on In₂O₃(11−20) (corundum structure)", "metal_structure": "fcc", "model": "A clean film on a clean face, at 0 K. It is strained to a common cell with at least six of its atoms to a layer, and never to a smaller one or a multiple of that, even where the two lattices match, so it usually meets the face at many different sites. The work of adhesion is the work to part them, or twice the metal's surface energy if that is less. The contact angle follows from it by the Young–Dupré equation.", "method": "r²SCAN+rVV10 with PAW at 450 eV, in the DFT code. The learned potential PET-MAD searched for the face's reconstruction and the film's placing, and DFT relaxed the lowest that it found, with the ceramic's lower half held and the film's outer layers rigid. There is no dipole correction. Each material's crystal and surface energy, and an insulator's band edges, were calculated once beforehand, and aren't among this design's timed runs.", "check_against_measurements": {"summary": "The work of adhesion was compared with published wetting, mostly read at second hand (Harding 1970, Ogino 1973, Li 1992, Gladkikh 2015, and others). Nearly all is of liquid drops, whose works were divided by 0.78, the median ratio of the liquids' measured tensions to the calculated surface energies. On 46 pairs, changes were 0.73 J/m² off, against 0.84 for predicting none, but changes of substrate alone were no better than predicting none, and Fe, Co and Ni on silica came out about 1 J/m² too low. So the least change is supported only for a change of metal. A single contact angle, fitted to all pairs, does better, at 0.60. Pairs that reacted in the laboratory were left out, though some are allowed here, such as Ti on MgO. The angle was not scored, and the height and the barrier are unchecked. Three pairs that were found later, on Y₂O₃ and BaTiO₃, were missed by 0.4 to 0.6 J/m², and leave those figures nearly as they are. Only 16 of the listed crystals were compared, so the rest are unchecked, as are films of Sb, Bi and compounds.", "properties": {"work of adhesion": {"bar": "missed, with an error in a change of 0.73 J/m² where at most 0.45 was allowed, and 73% of signs right where 80% were needed", "least_change_taken_as_resolved": "0.8 J/m²"}}, "failed": {"a work of adhesion's change between two substrates": "an error in a change of 0.68 J/m², against a bar of 0.45 and 0.60 for predicting no change"}}, "warnings": ["A barrier below about 1 eV may be no barrier at all, since r²SCAN's Fermi level stops near its own conduction edge, which lies up to 0.8 eV below HSE06's."], "caution": "Some of these results are doubtful; see the notes after them.", "work_of_adhesion_J_per_m2": 1.12, "work_to_part_J_per_m2": 1.12, "work_to_part_before_sides_relax_J_per_m2": 1.34, "work_to_part_by_PET_MAD_J_per_m2": 0.64, "given_back_as_sides_relax_J_per_m2": {"film": 0.06, "ceramic": 0.15}, "contact_angle_degrees": 101, "metal_surface_energy_J_per_m2": 1.39, "ceramic_surface_energy_mean_of_both_faces_J_per_m2": 1.7, "first_layer_above_highest_ceramic_atom_angstrom": 1.96, "first_layer_to_nearest_ceramic_atom": {"Au–O": {"least_angstrom": 2.22, "mean_angstrom": 2.72, "film_atoms": 11, "film_atoms_near_the_least": 6, "near_means_within_angstrom": 0.35}, "Au–In": {"least_angstrom": 2.82, "mean_angstrom": 3.17, "film_atoms": 11, "film_atoms_near_the_least": 5, "near_means_within_angstrom": 0.35}}, "in_the_top_angstrom_of_a_cell_of_the_bare_face": "3 O and 4 In", "area_angstrom2": 92.0, "film_principal_strains": [0.0416, -0.0453], "angle_as_laid_between_film_shortest_in_plane_bond_and_face_shortest_repeat_degrees": 15.1, "k_mesh": [3, 3, 1], "electron_barrier_with_HSE06_edges_eV": -0.09, "ceramic_HSE06_gap_on_its_mesh_eV": 2.8, "barrier_range_over_the_middle_atoms_eV": 0.72, "barrier_definition": "The bulk's HSE06 conduction edge, lined up on the electrostatic potential at the slab's middle atoms, less the slab's r²SCAN+rVV10 Fermi level. The range is the span of those atoms' line-ups. That span is between single sites of a thin, relaxed slab, and isn't the mean's error. In 173 test designs the innermost atoms alone moved the mean by at most about 0.25 eV.", "bulk_HSE06_and_r2SCAN_edges_seconds_on_16_CPUs": 55, "structure_relaxed_by_PET_MAD": {"cell_angstrom": [[-7.578, 5.765, 0.0], [-8.373, -5.765, 0.0], [0.0, 0.0, 26.698]], "elements": ["O", "O", "O", "O", "O", "O", "In", "In", "In", "In", "In", "In", "In", "In", "O", "O", "O", "O", "O", "O", "O", "O", "O", "O", "O", "O", "In", "In", "In", "In", "In", "In", "In", "In", "O", "O", "O", "O", "O", "O", "O", "O", "O", "O", "O", "O", "In", "In", "In", "In", "In", "In", "In", "In", "O", "O", "O", "O", "O", "O", "Au", "Au", "Au", "Au", "Au", "Au", "Au", "Au", "Au", "Au", "Au", "Au", "Au", "Au", "Au", "Au", "Au", "Au", "Au", "Au", "Au", "Au", "Au", "Au", "Au", "Au", "Au", "Au", "Au", "Au", "Au", "Au", "Au", "Au", "Au", "Au", "Au", "Au", "Au", "Au", "Au", "Au", "Au", "Au"], "positions_angstrom": [[-3.057, -0.058, 5.5], [-11.032, -0.058, 5.5], [-4.689, 2.638, 5.596], [-5.086, -3.127, 5.596], [-7.332, 3.884, 5.654], [-7.729, -1.881, 5.654], [-2.963, 1.767, 6.477], [-10.938, 1.767, 6.477], [-9.262, -0.846, 6.415], [-1.286, -0.846, 6.415], [-12.759, -1.184, 6.22], [-4.784, -1.184, 6.22], [-6.691, 2.103, 6.447], [-7.089, -3.662, 6.447], [-11.034, -2.055, 7.247], [-3.059, -2.055, 7.247], [-9.149, -4.437, 6.888], [-8.752, 1.328, 6.888], [-5.852, 0.238, 7.271], [-13.828, 0.238, 7.271], [-5.773, 2.942, 8.182], [-6.17, -2.822, 8.182], [-8.871, -0.872, 8.562], [-8.474, 4.892, 8.562], [-3.111, 0.86, 8.458], [-11.086, 0.86, 8.458], [-6.526, 4.527, 9.194], [-6.923, -1.238, 9.194], [-5.04, 1.238, 9.194], [-13.016, 1.238, 9.194], [-9.425, -4.527, 9.194], [-9.028, 1.238, 9.194], [-10.911, -1.238, 9.194], [-2.935, -1.238, 9.194], [-7.086, 0.911, 9.841], [-7.469, -4.895, 9.856], [-12.839, -0.887, 9.985], [-4.868, -0.865, 9.979], [-10.049, -2.896, 10.235], [-9.79, 2.819, 10.324], [-2.104, -0.16, 11.081], [-10.033, -0.211, 11.021], [-4.913, 1.953, 11.212], [-12.833, 2.009, 11.152], [-6.773, 4.392, 11.475], [-7.243, -1.329, 11.438], [-3.262, 1.019, 12.342], [-10.922, 1.306, 12.028], [-9.235, -2.033, 12.006], [-8.839, 3.862, 12.041], [-12.993, -1.862, 11.934], [-5.177, -1.82, 11.91], [-6.805, 0.852, 11.941], [-14.585, 0.774, 11.932], [-11.203, -2.721, 12.76], [-10.937, 3.242, 12.826], [-8.39, -3.818, 12.835], [-8.479, 1.829, 12.633], [-5.129, -0.008, 12.952], [-12.758, 0.038, 12.815], [-13.53, 6.652, 15.065], [-10.482, 5.628, 14.929], [-7.901, 4.542, 14.723], [-12.805, 9.298, 14.932], [-17.049, 5.004, 14.759], [-14.436, 4.019, 14.999], [-11.691, 3.043, 14.986], [-16.317, 7.651, 14.946], [-9.921, 8.333, 15.057], [-15.404, 1.41, 14.931], [-19.745, 5.985, 14.947], [-14.515, 8.521, 17.055], [-11.67, 7.452, 17.068], [-8.819, 6.413, 17.062], [-6.058, 5.41, 16.936], [-18.18, 6.92, 17.012], [-15.403, 5.879, 17.074], [-12.508, 4.81, 17.052], [-9.693, 3.766, 17.01], [-19.164, 4.33, 17.097], [-16.324, 3.264, 17.057], [-13.435, 2.179, 16.986], [-13.527, 6.678, 19.147], [-10.699, 5.63, 19.147], [-7.871, 4.582, 19.147], [-12.622, 9.298, 19.147], [-17.261, 5.106, 19.147], [-14.433, 4.057, 19.147], [-11.605, 3.009, 19.147], [-16.355, 7.726, 19.147], [-9.794, 8.25, 19.147], [-15.338, 1.437, 19.147], [-20.089, 6.154, 19.147], [-14.488, 8.512, 21.198], [-11.661, 7.464, 21.198], [-8.833, 6.416, 21.198], [-6.005, 5.368, 21.198], [-18.222, 6.94, 21.198], [-15.394, 5.892, 21.198], [-12.566, 4.844, 21.198], [-9.738, 3.796, 21.198], [-19.128, 4.32, 21.198], [-16.3, 3.271, 21.198], [-13.472, 2.223, 21.198]]}, "structure_relaxed_by_DFT": {"cell_angstrom": [[-7.578, 5.765, 0.0], [-8.373, -5.765, 0.0], [0.0, 0.0, 26.698]], "elements": ["O", "O", "O", "O", "O", "O", "In", "In", "In", "In", "In", "In", "In", "In", "O", "O", "O", "O", "O", "O", "O", "O", "O", "O", "O", "O", "In", "In", "In", "In", "In", "In", "In", "In", "O", "O", "O", "O", "O", "O", "O", "O", "O", "O", "O", "O", "In", "In", "In", "In", "In", "In", "In", "In", "O", "O", "O", "O", "O", "O", "Au", "Au", "Au", "Au", "Au", "Au", "Au", "Au", "Au", "Au", "Au", "Au", "Au", "Au", "Au", "Au", "Au", "Au", "Au", "Au", "Au", "Au", "Au", "Au", "Au", "Au", "Au", "Au", "Au", "Au", "Au", "Au", "Au", "Au", "Au", "Au", "Au", "Au", "Au", "Au", "Au", "Au", "Au", "Au"], "positions_angstrom": [[-3.057, -0.058, 5.5], [-11.032, -0.058, 5.5], [-4.689, 2.638, 5.596], [-5.086, -3.127, 5.596], [-7.332, 3.884, 5.654], [-7.729, -1.881, 5.654], [-2.963, 1.767, 6.477], [-10.938, 1.767, 6.477], [-9.262, -0.846, 6.415], [-1.286, -0.846, 6.415], [-12.759, -1.184, 6.22], [-4.784, -1.184, 6.22], [-6.691, 2.103, 6.447], [-7.089, -3.662, 6.447], [-11.034, -2.055, 7.247], [-3.059, -2.055, 7.247], [-9.149, -4.437, 6.888], [-8.752, 1.328, 6.888], [-5.852, 0.238, 7.271], [-13.828, 0.238, 7.271], [-5.773, 2.942, 8.182], [-6.17, -2.822, 8.182], [-8.871, -0.872, 8.562], [-8.474, 4.892, 8.562], [-3.111, 0.86, 8.458], [-11.086, 0.86, 8.458], [-6.526, 4.527, 9.194], [-6.923, -1.238, 9.194], [-5.04, 1.238, 9.194], [-13.016, 1.238, 9.194], [-9.425, -4.527, 9.194], [-9.028, 1.238, 9.194], [-10.911, -1.238, 9.194], [-2.935, -1.238, 9.194], [-7.085, 0.908, 9.831], [-7.467, -4.889, 9.841], [-12.84, -0.894, 9.969], [-4.87, -0.871, 9.963], [-10.042, -2.89, 10.215], [-9.775, 2.832, 10.295], [-2.1, -0.141, 11.039], [-10.029, -0.196, 10.996], [-4.913, 1.955, 11.191], [-12.824, 2.013, 11.138], [-6.782, 4.398, 11.457], [-7.246, -1.336, 11.425], [-3.256, 1.032, 12.313], [-10.932, 1.285, 12.058], [-9.24, -2.023, 11.993], [-8.849, 3.87, 12.028], [-13.023, -1.863, 11.934], [-5.178, -1.818, 11.904], [-6.814, 0.849, 11.94], [-14.592, 0.788, 11.924], [-11.203, -2.699, 12.723], [-10.927, 3.248, 12.795], [-8.416, -3.818, 12.814], [-8.497, 1.823, 12.604], [-5.118, 0.002, 12.927], [-12.761, 0.05, 12.786], [-13.538, 6.685, 15.017], [-10.46, 5.654, 14.865], [-7.874, 4.594, 14.67], [-12.813, 9.309, 14.849], [-17.079, 5.073, 14.722], [-14.451, 4.073, 14.926], [-11.728, 3.096, 14.939], [-16.307, 7.722, 14.905], [-9.911, 8.365, 15.0], [-15.328, 1.449, 14.913], [-19.816, 6.042, 14.934], [-14.508, 8.532, 16.984], [-11.654, 7.449, 16.98], [-8.805, 6.414, 16.986], [-6.041, 5.397, 16.89], [-18.178, 6.938, 16.933], [-15.415, 5.89, 16.993], [-12.523, 4.826, 16.98], [-9.694, 3.775, 16.926], [-19.156, 4.333, 17.016], [-16.325, 3.274, 16.967], [-13.453, 2.194, 16.925], [-13.526, 6.664, 19.021], [-10.698, 5.616, 19.021], [-7.87, 4.568, 19.021], [-12.62, 9.284, 19.021], [-17.26, 5.092, 19.021], [-14.432, 4.044, 19.021], [-11.604, 2.996, 19.021], [-16.354, 7.712, 19.021], [-9.793, 8.236, 19.021], [-15.337, 1.424, 19.021], [-20.088, 6.14, 19.021], [-14.487, 8.498, 21.071], [-11.659, 7.45, 21.071], [-8.831, 6.402, 21.071], [-6.004, 5.354, 21.071], [-18.221, 6.926, 21.071], [-15.393, 5.878, 21.071], [-12.565, 4.83, 21.071], [-9.737, 3.782, 21.071], [-19.126, 4.306, 21.071], [-16.298, 3.258, 21.071], [-13.47, 2.21, 21.071]]}, "notes_on_the_results": {"known_limit": "The size of a negative barrier is unsure. Such a value says only that this method finds no barrier, with r²SCAN+rVV10's Fermi level above even HSE06's bulk conduction edge. Electrons can then enter the ceramic and bend its bands over 1 to 3 nm, so the value depends on the depth at which it's read, which here is the middle of a thin slab. On TiO₂ and titanates, and less so on NaTaO₃ and WO₃, a negative value may come more from the line-up than from bending, as it depends on which atoms place the edge. Which atoms place the edge correctly wasn't established."}, "run_times": ["search of a film's placings with PET-MAD (104 atoms): 67 s on 16 vCPUs (AMD EPYC).", "r²SCAN+rVV10 relaxation of a slab, 5 runs (44 to 104 atoms): 44 to 307 s each on 16 vCPUs (AMD EPYC, Intel Xeon).", "r²SCAN+rVV10 levels of a slab (104 atoms): 145 s on 16 vCPUs (AMD EPYC)."]}